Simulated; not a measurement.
{"formula": "CuF", "space_group": "F-43m", "property": "relaxed structure and ground state", "method": {"name": "B3LYP", "program": "dft", "in_general": "The crystal is relaxed with density functional theory in a plane-wave PAW code, using B3LYP, a hybrid functional that was fitted to molecules, with a fifth of exact exchange, with spin. DFT starts from a learned potential's guess (PET-MAD or PET-OMat) where that lies near the starting structure, and from the starting structure too where the guess goes far. A few collinear magnetic orders are tried wherever a moment survives, and the relaxation keeps the starting symmetry unless such an order lowers it. All this is at 0 K, for perfectly ordered crystals, without zero-point energy, spin–orbit coupling, a Hubbard U or long-range dispersion forces. Here r²SCAN relaxes each crystal first and searches its magnetic orders. B3LYP then relaxes it again on a coarser k-mesh, and its energy is corrected to the usual mesh by the change that r²SCAN shows between the two. In HSE06, where we tested it, that leaves an error of about 2 meV per atom in an insulator, and up to 20 in a metal. Where both functionals give a crystal no moments and a gap of over 0.15 eV, and r²SCAN shows that the coarser mesh displaces its structure, that is corrected in the same way.", "caveats": ["This zinc-blende CuF rests on an early report, and its existence is doubted."]}, "values": {"volume_Å3_per_atom": 14.83, "density_g_per_cm3": 4.62, "formation_energy_eV_per_atom": -1.195, "band_gap_eV": 0.79, "least_direct_gap_eV": 0.79, "magnetic_order": "none"}, "structure": {"cell": {"a": 4.914}, "sites": [["Cu", "4a", 0, 0, 0], ["F", "4c", 0.25, 0.25, 0.25]], "relaxed_in": "B3LYP", "starting_structure": "a calculated one from the Materials Project", "before_relaxation": {"space_group": "F-43m", "cell": {"a": 4.847}, "sites": [["Cu", "4a", 0, 0, 0], ["F", "4c", 0.25, 0.25, 0.25]]}}, "notes_on_the_results": {"notes": ["Relaxed CuF: space group F-43m, 2 atoms in the primitive cell, 14.83 Å³ per atom, 4.62 g/cm³", "Neighbours: Cu has 4 F at 2.13 Å [CuF₄ tetrahedron]. F has 4 Cu at 2.13 Å. The shortest Cu–Cu distance is 3.47 Å.", "Formation energy: −1.195 eV per atom, from fcc Cu (space group Fm-3m) and F₂ molecules.", "Magnetism: no moments. No lower state with moments came from a search in r²SCAN, or from a start with high spins in B3LYP.", "B3LYP began from r²SCAN's result, and ran on a coarser k-mesh. r²SCAN makes this crystal a metal, unlike B3LYP, so it can't correct the energy for that mesh, which may leave it off by up to about 20 meV per atom.", "r²SCAN had relaxed the crystal to 13.65 Å³ per atom.", "Band gap (B3LYP): 0.79 eV, direct, at Γ. On this structure r²SCAN has no gap."]}, "run_times": {"this_calculation": ["The learned potential PET-MAD, first guess at the structure, which DFT may not use (2 atoms): 13 s on 4 vCPUs (Intel Xeon).", "r²SCAN single point, 9 runs: from 1 s (2 atoms, 9×9×9 k-mesh, light settings) to 12 s (4 atoms, 432 k-points, spin-polarised, light settings) on 4 vCPUs, summing to 40 s.", "r²SCAN relaxation, 2 runs (2 atoms): 8 s (20×20×20 k-mesh, 2 steps) and 89 s (15×15×15 k-mesh, spin-polarised, 4 steps) on 4 vCPUs.", "B3LYP single point, 6 runs (2 atoms): from 7 s (8×8×8 k-mesh) to 34 s (12×12×12 k-mesh, spin-polarised) on 16 vCPUs, summing to 1.8 min.", "PBEsol+U single point (2 atoms, 5×5×5 k-mesh, spin-polarised): 1 s on 4 vCPUs (AMD EPYC).", "B3LYP relaxation (2 atoms, 12×12×12 k-mesh, 5 steps): 1.9 min on 16 vCPUs (AMD EPYC).", "r²SCAN single point with band energies (2 atoms, 11×11×11 k-mesh, bands at 232 k-points): 6 s on 4 vCPUs (Intel Xeon).", "B3LYP single point with band energies, 2 runs (2 atoms, 8×8×8 k-mesh): 13 s (bands at 2 k-points) and 16 s (bands at 4 k-points) on 16 vCPUs.", "Together these used 76 vCPU-minutes."]}}